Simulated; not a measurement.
{"formula": "ZnInGaO4", "space_group": "R3m", "property": "a dopant's or impurity's charge states, levels and formation energy", "of": {"defect": "Li on In's site"}, "series": ["Guests on In's site in ZnInGaO4 (R3m)", "Li on In's site in different crystals"], "results": {"r²SCAN": {"method": {"name": "r²SCAN supercell at one k-point, searched from several starting structures in PBEsol, corrected for its size, and set against HSE06's band edges, with the energies of the states that are stable or nearly so from a larger supercell of 175 atoms", "program": "VASP 6.6.1 for the supercells and the alignment of the band edges, and our DFT code for the host's permittivities, gap in HSE06 and competing phases, with our own scripts for the search, the relaxations and the size correction", "known_error": "As it's run here, against 16 measured levels of s and p elements on a site (12 in Si or Ge), this method was 0.09 eV off on average, or 7% of the gap (34% at worst), where guessing mid-gap is 31% off. That passed our mark. It gave no value for 2 more. The tests of the method as it's run here weren't blind: the calculation, and our rules for which values count, were refined after results on those cases had been seen, though nothing was fitted to them. Localised holes have come out as much as 0.8 eV too deep, which for Zn in Ga₂O₃ was 108% of the measured depth. Formation energies were checked only for 8 interstitial 3d metals in Si, and were 0.43 eV (16%) from measured ones on average, and mostly too low.", "formation_energies": "They are VASP's, all raised by 0.10 eV, which is our DFT code's difference from it on single points at a charge of −2, each with its own elements. That is because VASP's PAW files here are lighter."}, "values": {"host_band_gap_in_HSE06_eV": 3.03, "stable_charges": null, "transition_levels": [{"charges": "+1/0", "above_valence_band_eV": null, "below_conduction_band_eV": null}, {"charges": "0/-1", "above_valence_band_eV": null, "below_conduction_band_eV": null}, {"charges": "-1/-2", "rests_on": "the carrier's orbital in the distorted cell without it, which avoids self-interaction", "above_valence_band_eV": 1.28, "below_conduction_band_eV": 1.74, "kind": "hole localised at the defect"}], "formation_energy_with_fermi_level_at_valence_band_top_eV": {"+1": 3.59, "0": null, "-1": 5.12, "-2": 6.4}, "formation_energy_with_fermi_level_in_mid_gap_eV": 3.38, "growth_for_these_energies": {"favours_the_defect": "most", "chemical_potentials_from_elements_at_0_K_eV": {"Li": -2.91, "In": -2.98}, "in_equilibrium_with": ["the phases into which the crystal would decompose, in its place", "O₂ gas at 1000 K and 1 bar", "solid ZnO from the Materials Project", "solid In₂O₃ from the Materials Project", "solid ZnGa₂O₄ from the Materials Project", "solid LiGaO₂ from the Materials Project"]}, "unpaired_electrons": {"+1": 1, "0": 0, "-1": 1, "-2": 0}}, "bader_charges": {"method": "Bader's partition of r²SCAN's density in our DFT code, on VASP's structures and spins, in units of e. They are usually much smaller than formal charges.", "by_the_cell's_charge": {"+1": {"guest": 0.89, "atom_that_it_replaces": 1.96, "nearest_neighbours": [{"element": "O", "count": 4, "mean_charge": -1.11, "in_the_perfect_crystal": -1.31}]}, "−2": {"guest": 0.91, "atom_that_it_replaces": 1.96, "nearest_neighbours": [{"element": "O", "count": 6, "mean_charge": -1.34, "in_the_perfect_crystal": -1.31}]}}}, "second_code": {"method": "Our DFT code repeated the stable states in r²SCAN as single points on VASP's structures and spins, with its own PAW files and its own energies of the elements. It then searched each for a lower electronic state, with the spin free and the atoms held. The structures, the band edges, any change in a larger supercell and any hydrogen-like estimate are taken from the first calculation, so those aren't checked. For a localised carrier only the closed shell at its structure was repeated, since its energy is taken from that.", "levels_above_valence_band": {"(−1/−2)": {"VASP_eV": 1.28, "dft_eV": 1.28, "difference_as_percent_of_the_gap": -0.2}}, "formation_energy_from_the_elements_in_mid_gap": {"VASP_eV": 3.35, "dft_eV": 3.45, "difference_as_percent": 2.9}, "search_by_charge": {"+1": "It found no state more than 0.05 eV lower.", "−2": "It found no state more than 0.05 eV lower."}}}, "HSE06": {"method": {"name": "HSE06 supercell at one k-point, with the atoms relaxed from where r²SCAN left them after a search in PBEsol, and corrected for its size, with r²SCAN's changes of energy in a larger supercell of 175 atoms", "program": "Our DFT code, after the semilocal runs in VASP 6.6.1, with our own scripts for the search, the relaxations and the size correction", "known_error": "As it's run here, against 18 measured levels of s and p elements on a site (13 in Si or Ge), this method was 0.08 eV off on average, or 9% of the gap (36% at worst), and mostly too high, where guessing mid-gap is 32% off. That passed our mark. The tests of the method as it's run here weren't blind: the calculation, and our rules for which values count, were refined after results on those cases had been seen, though nothing was fitted to them. It usually binds a localised hole less deeply than the study in r²SCAN does."}, "values": {"host_band_gap_eV": 3.06, "stable_charges": null, "transition_levels": [{"charges": "+2/+1", "above_valence_band_eV": 0.76, "below_conduction_band_eV": 2.29}, {"charges": "+1/-1", "above_valence_band_eV": null, "below_conduction_band_eV": null}, {"charges": "-1/-2", "above_valence_band_eV": 1.16, "below_conduction_band_eV": 1.9}], "capture_of_a_carrier": {"charge_before": -1, "captures": "electron", "zero_phonon_line_eV": 1.9, "relaxation_energy_eV": 1.12, "mean_phonon_energy_meV": 44, "huang_rhys_factor": 25.5, "classical_barrier_to_nonradiative_capture_eV": 0.13, "emission_peak_if_radiative_eV": 0.77, "emission_width_at_300_K_eV": 0.63}}}, "DD-RSH-CAM": {"method": {"name": "DD-RSH-CAM supercell at one k-point, with the atoms relaxed from where r²SCAN left them after a search in PBEsol, and from its own state with a further hole, and corrected for its size, with r²SCAN's changes of energy in a larger supercell of 175 atoms", "program": "Our DFT code, after the semilocal runs in VASP 6.6.1, with our own scripts for the search, the relaxations and the size correction", "known_error": "As it's run here, against 16 measured levels of s and p elements on a site (13 in Si or Ge), this method was 0.10 eV off on average, or 10% of the gap (42% at worst), and mostly too high, where guessing mid-gap is 31% off. That passed our mark. It gave no value for 2 more. The tests of the method as it's run here weren't blind: the calculation, and our rules for which values count, were refined after results on those cases had been seen, though nothing was fitted to them. Localised holes have come out over 1 eV too deep, which for Li in MgO is over 150% of the measured depth."}, "values": {"host_band_gap_eV": 4.49, "stable_charges": null, "transition_levels": [{"charges": "+2/+1", "above_valence_band_eV": 1.68, "below_conduction_band_eV": 2.81}, {"charges": "+1/0", "above_valence_band_eV": null, "below_conduction_band_eV": null}, {"charges": "0/-1", "above_valence_band_eV": null, "below_conduction_band_eV": null}, {"charges": "-1/-2", "above_valence_band_eV": 2.58, "below_conduction_band_eV": 1.9}]}}}, "formation_energy_from_the_elements_in_mid_gap": {"about": "The guest comes from its element at 0 K, and any atom that it replaces returns to its own, so no compound limits their chemical potentials. The Fermi level is in the middle of HSE06's gap, and each method has its own lowest charge there. The elements have r²SCAN's structures and magnetic orders in each method, but for weak moments and moves worth under 0.05 eV, and any change that r²SCAN found in a larger supercell is added in each, unless the notes on HSE06 say otherwise. Unless it's noted otherwise, the r²SCAN and rev-vdW-DF2 values are VASP's, shifted by our DFT code's difference from it on single points in r²SCAN. The HSE06 value comes from the same code and supercells as its levels, with no dispersion forces. The rev-vdW-DF2 value comes from single points in VASP on r²SCAN's structures and spins, at each charge within 0.5 eV of the lowest in r²SCAN. HSE06's and rev-vdW-DF2's formation energies haven't been checked against measurements.", "r²SCAN": {"program": "VASP, shifted towards our DFT code", "charge": -2, "energy_eV": 3.45}, "HSE06": {"no_value": "It isn't settled in this method."}, "rev-vdW-DF2": {"program": "VASP, shifted towards our DFT code", "charge": -2, "energy_eV": 2.96}, "agreement": {"on_the_sign": "they agree", "spread_eV": 0.49, "spread_as_percent_of_the_mean_size": 15}}, "explaining_quantities": {"about": "These are for the first supercell, and the charges that came out stable, except those whose energy is only an estimate. Each functional relaxes from the last one's structure, and stops once it's predicted to gain under 8 meV more (16 in r²SCAN, after its first step), so distances may be a few hundredths of an Å off its own minimum, or still the last one's. One k-point can split bonds that should be equal, by as much as 6% for a soft centre in a narrow gap, and so a splitting of that size doesn't show a real distortion. A guest's move off its site may be false too. Orbitals are Kohn–Sham ones at the supercell's one k-point, which misses the band edges, and count from that functional's own valence-band top with no correction for the cell's charge, so they aren't transition levels. The nearest atoms needn't all be bonded.", "host_band_edges_on_r²SCAN's_structure_with_the_mean_potentials_aligned": {"r²SCAN": {"valence_band_top_eV": 0.0, "conduction_band_bottom_eV": 1.76}, "HSE06": {"valence_band_top_eV": -0.96, "conduction_band_bottom_eV": 2.07}}, "host_static_permittivity_in_r²SCAN_principal_values": [9.4, 9.4, 13.0], "r²SCAN": {"moments_and_shares": "within VASP's atomic spheres", "nearest_atoms_of_the_replaced_atom_Å": {"O": [2.19, 2.19, 2.19, 2.19, 2.19, 2.19]}, "by_charge": {"+1": {"is_settled": false, "nearest_atoms_Å": {"O": [1.87, 1.91, 1.92, 2.0, 2.68, 2.69]}, "guest_off_its_site_Å": 0.58, "largest_move_of_a_host_atom_Å": 1.7, "the_cell's_moment_μB": 1, "moment_on_the_guest_μB": 0.0, "highest_filled_orbital": {"eV": -0.11, "percent_on_the_guest": 0}, "lowest_empty_orbital": {"eV": 0.45, "percent_on_the_guest": 0}}, "-1": {"is_settled": false, "nearest_atoms_Å": {"O": [2.02, 2.19, 2.21, 2.21, 2.22, 2.71]}, "guest_off_its_site_Å": 0.27, "largest_move_of_a_host_atom_Å": 0.25, "percent_of_the_trapped_carrier_on_the_guest": 0}, "-2": {"is_settled": false, "nearest_atoms_Å": {"O": [2.18, 2.19, 2.22, 2.25, 2.28, 2.3]}, "guest_off_its_site_Å": 0.06, "largest_move_of_a_host_atom_Å": 0.07, "the_cell's_moment_μB": 0, "highest_filled_orbital": {"eV": -0.09, "percent_on_the_guest": 0}, "lowest_empty_orbital": {"eV": 2.89, "percent_on_the_guest": 0}}}}, "HSE06": {"moments_and_shares": "Hirshfeld's and Voronoi's, in our DFT code", "nearest_atoms_of_the_replaced_atom_Å": {"O": [2.18, 2.18, 2.18, 2.19, 2.19, 2.19]}, "by_charge": {"+2": {"is_settled": false, "nearest_atoms_Å": {"O": [1.84, 1.87, 1.87, 1.93, 2.58, 2.7]}, "guest_off_its_site_Å": 0.79, "largest_move_of_a_host_atom_Å": 1.73, "the_cell's_moment_μB": 0, "highest_filled_orbital": {"eV": -0.05, "percent_on_the_guest": 0}, "lowest_empty_orbital": {"eV": 3.84, "percent_on_the_guest": 0}}, "+1": {"is_settled": false, "nearest_atoms_Å": {"O": [1.89, 1.91, 1.92, 2.01, 2.71, 2.72]}, "guest_off_its_site_Å": 0.58, "largest_move_of_a_host_atom_Å": 1.77, "the_cell's_moment_μB": 1, "moment_on_the_guest_μB": 0.0, "highest_filled_orbital": {"eV": 0.05, "percent_on_the_guest": 0}, "lowest_empty_orbital": {"eV": 2.27, "percent_on_the_guest": 1}}, "-1": {"is_settled": false, "nearest_atoms_Å": {"O": [2.0, 2.22, 2.22, 2.23, 2.25, 2.73]}, "guest_off_its_site_Å": 0.29, "largest_move_of_a_host_atom_Å": 0.26, "the_cell's_moment_μB": 1, "moment_on_the_guest_μB": 0.01, "highest_filled_orbital": {"eV": -0.01, "percent_on_the_guest": 1}, "lowest_empty_orbital": {"eV": 1.66, "percent_on_the_guest": 1}}, "-2": {"is_settled": false, "nearest_atoms_Å": {"O": [2.21, 2.22, 2.25, 2.28, 2.31, 2.32]}, "guest_off_its_site_Å": 0.06, "largest_move_of_a_host_atom_Å": 0.1, "the_cell's_moment_μB": 0, "highest_filled_orbital": {"eV": 0.01, "percent_on_the_guest": 1}, "lowest_empty_orbital": {"eV": 4.21, "percent_on_the_guest": 0}}}}, "DD-RSH-CAM": {"moments_and_shares": "Hirshfeld's and Voronoi's, in our DFT code", "nearest_atoms_of_the_replaced_atom_Å": {"O": [2.18, 2.18, 2.18, 2.18, 2.18, 2.19]}, "by_charge": {"+2": {"is_settled": false, "nearest_atoms_Å": {"O": [1.84, 1.87, 1.89, 1.93, 2.64, 2.71]}, "guest_off_its_site_Å": 0.77, "largest_move_of_a_host_atom_Å": 1.75, "the_cell's_moment_μB": 0, "highest_filled_orbital": {"eV": 0.16, "percent_on_the_guest": 1}, "lowest_empty_orbital": {"eV": 5.33, "percent_on_the_guest": 0}}, "+1": {"is_settled": false, "nearest_atoms_Å": {"O": [1.9, 1.93, 1.95, 2.02], "Ga": [2.8, 2.82]}, "guest_off_its_site_Å": 0.93, "largest_move_of_a_host_atom_Å": 0.33, "the_cell's_moment_μB": 3, "moment_on_the_guest_μB": 0.01, "highest_filled_orbital": {"eV": -0.08, "percent_on_the_guest": 0}, "lowest_empty_orbital": {"eV": 3.93, "percent_on_the_guest": 2}}, "0": {"is_settled": false, "nearest_atoms_Å": {"O": [1.91, 1.96, 2.03, 2.1, 2.78], "Ga": [2.85]}, "guest_off_its_site_Å": 0.85, "largest_move_of_a_host_atom_Å": 0.33, "the_cell's_moment_μB": 2, "moment_on_the_guest_μB": 0.01, "highest_filled_orbital": {"eV": 0.2, "percent_on_the_guest": 0}, "lowest_empty_orbital": {"eV": 4.1, "percent_on_the_guest": 2}}, "-1": {"is_settled": false, "nearest_atoms_Å": {"O": [1.95, 2.19, 2.24, 2.31, 2.37, 2.76]}, "guest_off_its_site_Å": 0.36, "largest_move_of_a_host_atom_Å": 0.31, "the_cell's_moment_μB": 1, "moment_on_the_guest_μB": 0.01, "highest_filled_orbital": {"eV": 0.18, "percent_on_the_guest": 0}, "lowest_empty_orbital": {"eV": 4.28, "percent_on_the_guest": 2}}, "-2": {"is_settled": false, "nearest_atoms_Å": {"O": [2.24, 2.25, 2.29, 2.31, 2.34, 2.36]}, "guest_off_its_site_Å": 0.07, "largest_move_of_a_host_atom_Å": 0.13, "the_cell's_moment_μB": 0, "highest_filled_orbital": {"eV": 0.18, "percent_on_the_guest": 0}, "lowest_empty_orbital": {"eV": 5.7, "percent_on_the_guest": 0}}}}}, "structure": {"host": {"relaxed_in": "r²SCAN", "relaxed_by": "our DFT code", "cell": {"a": 3.311, "c": 25.765}, "sites": [["Zn", "3a", 0, 0, 0], ["In", "3a", 0, 0, 0.2157], ["Ga", "3a", 0, 0, 0.4317], ["O", "3a", 0, 0, 0.0977], ["O", "3a", 0, 0, 0.3553], ["O", "3a", 0, 0, 0.5074], ["O", "3a", 0, 0, 0.9235]], "starting_structure": "a calculated one from the Materials Project"}, "defect_in_r²SCAN": {"supercell_vectors_Å": [[-4.966, -8.601, 0.0], [4.966, -8.601, 0.0], [-1.655, -4.779, 8.588]], "the_16_nearest_atoms_from_the_guest_by_charge_Å": {"+1, not settled": [["O", 0.67, 1.63, 0.62], ["O", -1.66, -0.5, -0.81], ["O", 0.05, -1.43, 1.27], ["O", 1.77, -0.49, -0.79], ["O", -1.69, 1.53, 1.4], ["O", 0.04, 0.58, -2.63], ["O", 1.78, 1.5, 1.52], ["In", -1.6, -2.31, 0.32], ["In", 1.66, -2.35, 0.27], ["Ga", -1.63, -0.44, -2.68], ["Ga", 1.69, -0.47, -2.68], ["In", -3.23, 0.49, 0.25], ["In", 3.36, 0.42, 0.26], ["Zn", 0.06, -1.38, 3.14], ["O", 0.0, -3.37, -0.79], ["O", -3.31, -1.4, 1.33]], "-1, not settled": [["O", 1.54, -0.88, -0.96], ["O", -0.18, -1.81, 1.22], ["O", -1.85, -0.81, -0.9], ["O", -0.22, 2.01, -0.89], ["O", 1.5, 1.08, 1.22], ["O", -2.02, 1.18, 1.35], ["O", -0.17, 0.11, -2.93], ["In", 1.45, -2.7, 0.17], ["In", 3.07, 0.11, 0.17], ["In", -1.8, -2.7, 0.17], ["In", 1.45, 2.93, 0.16], ["Ga", 1.49, -0.85, -2.85], ["Ga", -1.83, -0.83, -2.81], ["Ga", -0.18, 2.01, -2.81], ["In", -3.5, 0.09, 0.08], ["In", -1.82, 3.01, 0.08]], "-2, not settled": [["O", 1.68, 0.95, 1.02], ["O", -1.7, 0.95, 1.0], ["O", -0.01, -1.98, 1.02], ["O", -0.01, 1.93, -1.15], ["O", 1.69, -1.0, -1.15], ["O", -1.71, -1.01, -1.15], ["O", 0.0, -0.03, -3.16], ["In", 1.62, 2.79, -0.04], ["In", -1.64, 2.79, -0.05], ["In", 3.24, -0.03, -0.05], ["In", -3.26, -0.02, -0.06], ["In", 1.62, -2.84, -0.05], ["In", -1.63, -2.84, -0.04], ["Zn", -1.65, 0.92, 2.91], ["Zn", 1.63, 0.93, 2.94], ["Zn", -0.02, -1.92, 2.94]]}}}, "notes": {"on all the methods": ["Charges from +2 to −2 were calculated, in a supercell of 63 atoms whose images lie 9.9 Å apart. There, at one mean-value k-point, away from Γ, VASP relaxed 86 defect structures with PBEsol, and then, with r²SCAN, the best at each charge that the defect held. A relaxation stops, often at its first step in the second functional, once it is predicted to gain under 4 meV more in the first or 8 meV in the second (16 after its first step), and that gain is counted. One that runs out of steps may have up to 50 meV left. The size correction (after Kumagai and Oba) uses a static permittivity of 9.4 to 13.0 by axis. Of the structures in PBEsol, 40 began from random distortions, at charges of +2, +1, 0 and −2, and 33 of these came to no usable end. Where PBEsol left other forms near the best there, the lowest few were relaxed in r²SCAN too. Last, seven in PBEsol began from the best structure of a nearby charge, which led to a lower state at a charge of 0. That stage, with its finds carried to nearby charges, lowered the first supercell's own state by 0.11 eV at +1 and 0.14 eV at 0.", "Only the nearest neighbours are listed, so longer bonds may be left out.", "Every value leaves out spin–orbit coupling, which in r²SCAN narrows the host's gap by 0.02 eV (1%).", "The host was relaxed with its symmetry kept. On a coarser k-mesh that both codes took, VASP's gap with the supercell's PAW files differs from our DFT code's in HSE06 by −0.051 eV (−1.7%), and in DD-RSH-CAM by −0.065 eV (−1.5%). The conduction-band bottom is set by our DFT code's gap, so depths below it from VASP's cells would change by as much against VASP's own.", "DD-RSH-CAM's share of exact exchange comes from the electronic permittivity in r²SCAN, and wasn't made self-consistent. Fitted to the screening in the random-phase approximation on r²SCAN's bands, its inverse range is 1.45 Å⁻¹.", "The search can still miss a lower structure. In 91 settled defects of a random sample, twelve further random starting structures at each charge that they held lowered the least energy at some Fermi level by over 0.1 eV in 11, in r²SCAN's first supercell. The median of those falls was 0.4 eV (17% of the gap), and the largest 1.9 eV. Counting unstable charges too, 27 of 424 states fell by over 0.1 eV. This record's values include no such further random structures.", "At a charge of +1 and 0, the search's last stage replaced its earlier state, for a gain of under 0.5 eV. That earlier state could still be the lower in a larger supercell or a hybrid.", "To scale any error here, 0.1 eV is 3.3% of this crystal's gap in HSE06. The tests and other runs of ours that the methods' notes cite mostly used earlier builds of the programs."], "on r²SCAN": ["Aligned by the mean electrostatic potential, HSE06's valence-band top lies 0.96 eV below r²SCAN's, and its conduction-band bottom 0.32 eV above r²SCAN's, whose gap is 1.76 eV with the supercell's settings. Unless it is said below, a deep level stays put while those edges move, so its depth changes by that edge's shift.", "With r²SCAN, VASP also relaxed the states that are stable or nearly so in a larger supercell, of 175 atoms whose images lie 12.8 Å apart, and corrected them likewise. That changed their energies by +0.04 eV at +1, +0.06 eV at 0, −0.01 eV at −1 with the hole trapped and +0.01 eV at −2. The results include those changes, while the structures and the relaxation that follows a capture are the first cell's. Any other charge takes the change of the nearest one that was repeated without a trapped carrier. Counting from the valence-band top, the first cell alone gave (+1/−1) unsettled at 0.79 eV; (−1/−2) at 1.27 eV.", "The charges' crossing (+1/−2) lies 0.94 eV above the valence-band top. At the level (−1/−2) the hole is localised on a single O (one with 2 In, 1 Li and 1 Zn neighbours). Its energy is taken from the orbital that it empties, in the distorted cell with that orbital filled, since r²SCAN would spread it out, and moves with the valence-band top from r²SCAN to HSE06.", "At a charge of −2, it has 6 O at 2.18 to 2.30 Å, where In had 6 O at 2.19 Å. At a charge of +1, with one unpaired electron and 82% of the atoms' spin on three O, it has 4 O at 1.87 to 2.00 Å, where In had 6 O at 2.19 Å (of which 2 O are now 2.68 to 2.78 Å away), and lies 0.6 Å off the site, and one O atom has moved 1.7 Å off its site, and two O have formed a bond of 1.44 Å. At a charge of −1 the defect has the localised hole. 71% of its orbital is on one O, with 8% on one Zn nearby. The O's bond to Zn, of 1.91 Å, lengthens by 0.03 Å, its 2 bonds to In, of 2.12 Å, lengthen by 0.11 Å, and its bond to Li, of 2.19 Å, lengthens by 0.52 Å. The O moves 0.29 Å relative to those neighbours.", "These energies put the crystal 22 meV per atom above its competing phases of other formulas, which is within the functional's error, so it is taken as level with them, which narrows the chemical potentials' range or fixes them.", "The atoms then move, by 2.6 amu^½ Å in mass-weighted distance, and give 0.98 eV to phonons, so the emission peaks at 0.76 eV. Of that relaxation, 0.40 eV is the correction for the cell's size, mostly for the ions' polarisation beyond it. The motion and its forces are only those within the cell. By the forces that set off that motion, the phonons' mean energy is 47 meV, and so the Huang–Rhys factor is 21. That makes the band 0.50 eV wide at half its height in the cold, and 0.60 eV at 300 K. The two states' parabolas cross 0.15 eV up, which is the classical barrier to capture without light. Any error in HSE06's gap passes into these energies. Stiff modes rule the phonons' mean energy, so the Huang–Rhys factor is a lower bound. In our tests of an earlier version of this method in GaN, emission peaks were 0.15 to 0.9 eV too low, or 4 to 26% of its gap.", "These further numbers aren't settled. A state at a charge of +2 isn't counted, since this method can't put a further, loosely held hole on the same footing as the trapped first one. If it is counted, then by r²SCAN's own states, at +2, +1, 0, −1 and −2, without the trapped one, (+2/+1) lies 0.06 eV above the valence-band top.", "The closed shell at a charge of 0 came out unstable beside a stable open one, from whose structure it may not have been started. So a lower form or spin of it may have been missed, and its energy and levels aren't settled. By this method a hole also traps itself in the perfect crystal, by perhaps 0.25 eV, so no more than the rest of its depth binds it to the defect.", "These numbers aren't settled, and are only for information. The charges that came out stable are +1, −1 and −2. With the Fermi level at the valence-band top, the formation energy came out at 4.70 eV at a charge of 0. Counted from the valence-band top, the runs put the level (+1/−1) at 0.77 eV.", "O₂ is taken as no richer than at 1000 K and 1 bar, and all else is at 0 K.", "Its structure at a charge of 0 isn't described here, and may differ by bonds that are broken or made. HSE06 often makes so wide a gap too narrow, by a few tenths of an eV or, in the widest, by over 2 eV, so levels may lie further from one edge or both than is given, and one just inside the true gap may be missed. The edges' error also passes into the formation energies of charged states, and of those with a shallow or localised carrier.", "The chemical potentials rest on energies at 0 K in r²SCAN, by our DFT code, of the elements, the host and any competing phases, each relaxed within its symmetry and searched for lower magnetic states in small cells. Those phases were picked from lists of known and predicted crystals by earlier calculations and learned potentials' estimates, so one may have been missed. Unmeasured cells that seem to be only the host with a little of the guest weren't counted.", "Between the charges +1 and −2 this Li's Bader charge changes by only 0.02 e, so the carriers that make that difference probably lie mostly on the host's atoms."], "on HSE06": ["Our DFT code then relaxed the perfect cell and six of the defect's structures in HSE06, on the same lattice. The perfect cell's atoms moved by up to 0.01 Å, which gained 0.01 eV, and the defect's structures were given the same moves beforehand. The valence-band top and the gap of 3.06 eV are HSE06's by our DFT code for the crystal's own cell, whose atoms were relaxed likewise, but on a k-mesh and with its symmetry kept. That widened the gap by 0.03 eV.", "The study in r²SCAN has these doubts. The closed shell at a charge of 0 came out unstable beside a stable open one, from whose structure it may not have been started. So a lower form or spin of it may have been missed, and its energy and levels aren't settled. By this method a hole also traps itself in the perfect crystal, by perhaps 0.25 eV, so no more than the rest of its depth binds it to the defect. The hybrid started only from its structures, so a level beside a charge of 0 isn't settled here either.", "At each structure's end our DFT code searched for a lower electronic state, with the net spin free. The atoms were held in that search, so it can miss a state that is lower only once they have moved. For the states that count it found none more than 0.03 eV lower.", "With r²SCAN, VASP also relaxed the states that are stable or nearly so in a larger supercell, of 175 atoms whose images lie 12.8 Å apart, and corrected them likewise. That changed their energies by +0.04 eV at +1, +0.06 eV at 0, −0.01 eV at −1 and +0.01 eV at −2. HSE06 wasn't run in that cell, and its energies at those charges are given the same changes. Any other charge takes the change of the nearest one that was repeated without a trapped carrier. Where its own hole is spread and not trapped, that state takes the change of the one without it.", "As the Fermi level rises through the gap, the defect's charge seems to go from +2 to +1, then −1, then −2. (+2/+1) lies 0.76 eV above the valence-band top and 2.29 eV below the conduction-band bottom. (+1/−1) isn't settled, and came out 1.07 eV above the valence-band top and 1.98 eV below the conduction-band bottom. It takes more than one electron at once, but there the charge 0 lies 0.05 eV higher, so near that a negative U isn't shown. (−1/−2) lies 1.16 eV above the valence-band top and 1.90 eV below the conduction-band bottom.", "Counting from the valence-band top, the study from r²SCAN's energies, in HSE06's gap of 3.03 eV on r²SCAN's structure, has (+1/−1) unsettled at 0.77 eV; (−1/−2) at 1.28 eV. That study's energy at a charge of −1 isn't plain r²SCAN's, whose self-interaction tends to spread a carrier. The trapped hole's energy is taken from its orbital, as calculated in the same structure without that carrier. Not all of that study's levels are settled.", "At a charge of −2, it has 6 O at 2.21 to 2.32 Å, where In had 6 O at 2.18 Å. At a charge of −1, with one unpaired electron and 83% of the atoms' spin on one O, it has 5 O at 2.00 to 2.25 Å, where In had 6 O at 2.18 Å (of which 1 O is now 2.73 Å away), and lies 0.3 Å off the site. At a charge of +1, with one unpaired electron and 85% of the atoms' spin on two O, it has 4 O at 1.89 to 2.01 Å, where In had 6 O at 2.18 Å (of which 2 O are now 2.72 to 2.74 Å away), and lies 0.6 Å off the site, and one O atom has moved 1.8 Å off its site, and two O have formed a bond of 1.33 Å. At a charge of +2, it has 4 O at 1.84 to 1.93 Å, where In had 6 O at 2.18 Å (of which 2 O are now 2.70 to 2.73 Å away), and lies 0.8 Å off the site, and one O atom has moved 1.7 Å towards the defect's site, and two O have formed a bond of 1.43 Å.", "The defect's own relaxation in HSE06 gained 1.79 eV at +2, 0.21 eV at +1, 0.06 eV at 0, 0.05 eV at −1 and 0.03 eV at −2. With self-interaction taken out, the study in r²SCAN traps a hole 1.28 eV from the valence-band top, at a charge of −1. Methods can differ by half an eV or more on such a carrier, even on one structure.", "At a charge of −1 the defect can capture an electron from the conduction-band bottom, which frees 1.90 eV. The atoms then move, by 3.0 amu^½ Å in mass-weighted distance, and give 1.12 eV to phonons, so the emission peaks at 0.77 eV. Of that relaxation, 0.32 eV is the correction for the cell's size, mostly for the ions' polarisation beyond it. The motion and its forces are only those within the cell. By the forces that set off that motion, the phonons' mean energy is 44 meV, and so the Huang–Rhys factor is 25. That makes the band 0.52 eV wide at half its height in the cold, and 0.63 eV at 300 K. The two states' parabolas cross 0.13 eV up, which is the classical barrier to capture without light. Any error in HSE06's gap passes into these energies. Stiff modes rule the phonons' mean energy, so the Huang–Rhys factor is a lower bound. This hybrid's light, as it's calculated here, wasn't checked against measurement.", "HSE06 often makes so wide a gap too narrow, by a few tenths of an eV or, in the widest, by over 2 eV, so levels may lie further from one edge or both than is given, and one just inside the true gap may be missed.", "The search can miss holes that are trapped on separate anions, and the hybrid was given a further start for them only where its notes say so, on one choice of atoms. So a state with several holes may lie lower than any here, by some tenths of an eV or more, which would move or add levels on the valence band's side.", "At a charge of +2, some of the holes are in a bond between the host's own O atoms. In HSE06 the lowest such bond that we found in the perfect crystal, calculated likewise, has its own level (+2/0) 0.03 eV above the valence-band top. The perfect crystal wasn't tried with several such bonds, which may attract each other, so a level at which a second one forms may still be the host's.", "This Li has no valence electron left to give once the defect's charge is −2, so at +2 the further holes are on the host's atoms."], "on DD-RSH-CAM": ["Our DFT code then relaxed the perfect cell and eight of the defect's structures in DD-RSH-CAM, on the same lattice. The perfect cell's atoms moved by up to 0.02 Å, which gained 0.05 eV, and the defect's structures were given the same moves beforehand. The valence-band top and the gap of 4.49 eV are DD-RSH-CAM's by our DFT code for the crystal's own cell, whose atoms were relaxed likewise, but on a k-mesh and with its symmetry kept. That widened the gap by 0.06 eV. DD-RSH-CAM's share of exact exchange falls from 100% at short range to 24% at long range, which is the inverse of the crystal's electronic permittivity, and is half way between at 0.3 Å.", "The study in r²SCAN has these doubts. The closed shell at a charge of 0 came out unstable beside a stable open one, from whose structure it may not have been started. So a lower form or spin of it may have been missed, and its energy and levels aren't settled. By this method a hole also traps itself in the perfect crystal, by perhaps 0.25 eV, so no more than the rest of its depth binds it to the defect. But for a further hole, the hybrid started only from its structures, so a level beside a charge of 0 isn't settled here either.", "At each structure's end our DFT code searched for a lower electronic state, with the net spin free. The atoms were held in that search, so it can miss a state that is lower only once they have moved. For the states that count it found none more than 0.03 eV lower.", "At a charge of 0 the defect was also relaxed from this hybrid's state at a charge of −1, with a further hole put on another O nearby, which gave the state that counts, whose gain on relaxing is from there. It takes the larger supercell's change at −1, whatever is said of its own charge. At a charge of +1 the defect was also relaxed from this hybrid's state at a charge of 0, with a further hole put on another O nearby, which gave the state that counts, whose gain on relaxing is from there. It takes the larger supercell's change at 0, whatever is said of its own charge.", "With r²SCAN, VASP also relaxed the states that are stable or nearly so in a larger supercell, of 175 atoms whose images lie 12.8 Å apart, and corrected them likewise. That changed their energies by +0.04 eV at +1, +0.06 eV at 0, −0.01 eV at −1 and +0.01 eV at −2. DD-RSH-CAM wasn't run in that cell, and its energies at those charges are given the same changes. Any other charge takes the change of the nearest one that was repeated without a trapped carrier. Where its own hole is spread and not trapped, that state takes the change of the one without it.", "As the Fermi level rises through the gap, the defect's charge seems to go from +2 to +1, then 0, then −1, then −2. (+2/+1) lies 1.68 eV above the valence-band top and 2.81 eV below the conduction-band bottom. (+1/0) isn't settled, and came out 2.02 eV above the valence-band top and 2.47 eV below the conduction-band bottom. (0/−1) isn't settled, and came out 2.42 eV above the valence-band top and 2.07 eV below the conduction-band bottom. (−1/−2) lies 2.58 eV above the valence-band top and 1.90 eV below the conduction-band bottom.", "Counting from the valence-band top, the study from r²SCAN's energies, in HSE06's gap of 3.0 eV, has (+1/−1) unsettled at 0.77 eV; (−1/−2) at 1.28 eV. That study's energy at a charge of −1 isn't plain r²SCAN's, whose self-interaction tends to spread a carrier. The trapped hole's energy is taken from its orbital, as calculated in the same structure without that carrier. Not all of that study's levels are settled.", "At a charge of −2, it has 6 O at 2.24 to 2.36 Å, where In had 6 O at 2.18 Å. At a charge of −1, with one unpaired electron and 91% of the atoms' spin on one O, it has 5 O at 1.95 to 2.37 Å, where In had 6 O at 2.18 Å (of which 1 O is now 2.84 Å away), and lies 0.4 Å off the site. At a charge of 0, with two unpaired electrons and 91% of the atoms' spin on two O, it has 4 O at 1.91 to 2.10 Å, where In had 6 O at 2.18 Å (of which 3 O are now 2.78 to 3.05 Å away), and lies 0.8 Å off the site. At a charge of +1, with three unpaired electrons and 91% of the atoms' spin on three O, it has 4 O at 1.90 to 2.02 Å, where In had 6 O at 2.18 Å (of which 3 O are now 3.04 to 3.07 Å away), and lies 0.9 Å off the site. At a charge of +2, it has 4 O at 1.84 to 1.93 Å, where In had 6 O at 2.18 Å (of which 2 O are now 2.72 Å away), and lies 0.8 Å off the site, and one O atom has moved 1.7 Å towards the defect's site, and two O have formed a bond of 1.40 Å.", "The defect's own relaxation in DD-RSH-CAM gained 2.76 eV at +2, 0.58 eV at +1, 0.41 eV at 0, 0.79 eV at −1 and 0.08 eV at −2. With self-interaction taken out, the study in r²SCAN traps a hole 1.28 eV from the valence-band top, at a charge of −1. Methods can differ by half an eV or more on such a carrier, even on one structure.", "The following capture's numbers are only for information, and aren't settled, since its level isn't. At a charge of −1 the defect can capture a hole from the valence-band top, which frees 2.42 eV. The atoms then move, by 3.6 amu^½ Å in mass-weighted distance, and give 1.45 eV to phonons, so the emission peaks at 0.97 eV. Of that relaxation, 0.31 eV is the correction for the cell's size, mostly for the ions' polarisation beyond it. The motion and its forces are only those within the cell. By the forces that set off that motion, the phonons' mean energy is 42 meV, and so the Huang–Rhys factor is 35. That makes the band 0.58 eV wide at half its height in the cold, and 0.71 eV at 300 K. The two states' parabolas cross 0.16 eV up, which is the classical barrier to capture without light. Any error in DD-RSH-CAM's gap passes into these energies.", "In our tests on oxides of Zn, Cd or main-group metals, DD-RSH-CAM's gap was usually wider than the measured one, in nine of them by 0.7 eV on average. So this gap may be too wide, and levels may lie nearer one edge or both than is given.", "The search can miss holes that are trapped on separate anions, and the hybrid was given a further start for them only where its notes say so, on one choice of atoms. So a state with several holes may lie lower than any here, by some tenths of an eV or more, which would move or add levels on the valence band's side.", "At a charge of +2, some of the holes are in a bond between the host's own O atoms. In DD-RSH-CAM the lowest such bond that we found in the perfect crystal, calculated likewise, has its own level (+2/0) 1.17 eV above the valence-band top. The perfect crystal wasn't tried with several such bonds, which may attract each other, so a level at which a second one forms may still be the host's.", "A further hole began with its spin parallel to the others. ", "This Li has no valence electron left to give once the defect's charge is −2, so at +2 the further holes are on the host's atoms."]}, "run_times": ["HSE06 single point, with a search for lower states, in our DFT code (63 atoms): 162 s on 8 vCPUs (AMD EPYC).", "HSE06 relaxation, with a search for lower states, in our DFT code, 2 runs (63 atoms): 95 to 293 s each on 8 vCPUs (AMD EPYC, Intel Xeon).", "HSE06 band edges of the host in our DFT code (7 atoms): 11 s on 16 vCPUs (AMD EPYC).", "HSE06 relaxation of the host's own cell in our DFT code (7 atoms): 36 s on 8 vCPUs (AMD EPYC).", "HSE06 band edges of the host in our DFT code (7 atoms): 19 s on 8 vCPUs (AMD EPYC).", "HSE06 relaxation, with a search for lower states, in our DFT code, 4 runs (63 atoms): 21 to 31 s each on one H200.", "HSE06 relaxation, with a search for lower states, in our DFT code (63 atoms): 18 s on one H100.", "DD-RSH-CAM single point, with a search for lower states, in our DFT code, 2 runs (63 atoms): 220 to 2,014 s each on 8 vCPUs (AMD EPYC).", "DD-RSH-CAM relaxation, with a search for lower states, in our DFT code, 4 runs (63 atoms): 203 to 3,456 s each on 8 vCPUs (AMD EPYC, Intel Xeon).", "DD-RSH-CAM band edges of the host in our DFT code (7 atoms): 19 s on 16 vCPUs (AMD EPYC).", "DD-RSH-CAM relaxation of the host's own cell in our DFT code (7 atoms): 60 s on 8 vCPUs (AMD EPYC).", "DD-RSH-CAM band edges of the host in our DFT code (7 atoms): 63 s on 8 vCPUs (Intel Xeon).", "DD-RSH-CAM relaxation, with a search for lower states, in our DFT code, 2 runs (63 atoms): 28 to 55 s each on one H100.", "DD-RSH-CAM relaxation, with a search for lower states, in our DFT code, 3 runs (63 atoms): 30 to 44 s each on one H200.", "HSE06 single point, with a search for lower states, in our DFT code (63 atoms): 10 s on one H200.", "HSE06 single point of a reference in our DFT code, 2 runs (1 atoms): 10 to 26 s each on 8 vCPUs (AMD EPYC).", "r²SCAN single point, with a search for lower states, in our DFT code, 4 runs (63 atoms): 34 to 98 s each on 8 vCPUs (AMD EPYC, Intel Xeon).", "r²SCAN single point of a reference in our DFT code, 2 runs (1 atoms): 3 to 4 s each on 8 vCPUs (AMD EPYC)."]}